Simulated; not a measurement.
{"material": "amorphous SiO₂/largely crystalline HfO₂ with an oxide layer of 50% Mg and 50% Ti", "family": "dipole layers between amorphous silica and largely crystalline hafnia", "design": {"dopant": "Mg", "codopant": "Ti", "share": 50}, "added_cations_1e14_per_cm2": {"Mg": 3.63, "Ti": 3.63}, "method": "Learned potentials made this structure. NEP89 quenched the two films, and PET-MAD relaxed them, and then, with every mass set to 25 u, melted the middle of the stack at 5000 K, held it at 3200 K for 4.5 ps, cooled it to 1400 K in 9 ps and then to 100 K, and relaxed it. r²SCAN at 500 eV (PAW, Γ point, dipole correction) then relaxed it for up to 12 steps, towards 0.12 eV/Å. Atoms tagged 0 stayed where the potentials put them, and those tagged 2 moved as one body. The undoped stacks' and crystalline oxides' values were calculated beforehand in the DFT code, with the same PAW files. A threshold shift is the vacuum step of a blank, which is the same stack with a layer of HfO₂, less this stack's.", "check_against_measurements": "This method missed its check: for six elements, differences between mean shifts were 0.32 V off, where 0.25 was allowed and predicting no change gives 0.44. That supports a large change's direction, and not its size. The other quantities are unchecked. Measured with Ti alone, in other stacks: about +0.25 V for 1 nm of its oxide (Maeng et al., Applied Physics Letters 96, 082905, 2010).", "limits": "There is no silicon channel, gate metal or fixed charge, and the layer was put at the interface by hand. The potentials have no explicit long-range electrostatics. PET-MAD's energies favour large dipoles more than r²SCAN's do, so it probably exaggerates differences between layers. The slab's free faces can set its gap. The melt's height is fixed by an assumed volume for each oxide, which the added thickness mostly repeats.", "note": "This is one small glass. Its step scatters from glass to glass by 0.6 to 1.2 V, depending on the layer, so only the mean of many is a prediction. A state's shares are as the DFT code divides it among the atoms, and another division would give other shares.", "zero_of_the_shifts": "The blank only adds HfO₂ to HfO₂, which should shift nothing, yet its vacuum step lies 0.26 ± 0.05 V from that of the stack with no layer, for an unknown cause. So the zero of these shifts is unsure by about that much, and those from the blank were mostly more negative than the measured ones. This layer's mean shift is negative from the blank and positive from the stack with no layer, so the calculation doesn't show which way it moves a threshold.", "threshold_shift_of_all_cells_V": {"mean": -0.203, "standard_error": 0.084, "cells": 128, "mean_from_the_stack_with_no_layer": 0.062}, "r2SCAN": {"vacuum_step_hafnia_less_silica_eV": -1.833, "slab_gap_eV": 3.206, "highest_filled_state_shares": {"O": 0.93, "Si": 0.0, "Hf": 0.01, "Ti": 0.04, "Mg": 0.01}, "lowest_empty_state_shares": {"O": 0.19, "Si": 0.0, "Hf": 0.04, "Ti": 0.76, "Mg": 0.0}, "threshold_shift_V": 0.405, "largest_force_left_eV_per_angstrom": 0.068, "dopants": {"Mg": {"effective_coordination_number": 4.84, "oxygen_bond_angstrom": 2.069, "share_of_its_oxygens_on_Si": 0.21, "share_of_its_oxygens_on_Hf": 0.79}, "Ti": {"effective_coordination_number": 4.22, "oxygen_bond_angstrom": 1.875, "share_of_its_oxygens_on_Si": 0.5, "share_of_its_oxygens_on_Hf": 0.38}}, "Si_O_Si_bridges": 42, "oxygens_on_one_Si": 12, "O_O_bonds": 0}, "structure_from_the_learned_potentials": {"cell_angstrom": [10.5, 10.5, 29.0], "elements": "O Si Si Si O O O Si O O O Si Si O Si O Si Si Si O Si O O Si O O O Si Si O O O O O Si O O Si O O Si O O O O Si O O Si O O O O Si O Si O O O Si Si O O Si O O O O O O O O O O O O O O O Hf O O O Hf O O O Hf O O Hf O Hf O O O O Hf O O O Hf O O Hf O O Hf Hf Hf O O O Hf O Hf O O O O O Hf Hf Hf Hf O O O Hf Hf O O Hf O O O Hf Hf Hf O Hf O O O Ti Mg O O O Ti O O Mg O O O O Mg Mg O Ti O Ti O", "tags": "00111100000110111001000110100110001110100111110011010100111110001101111012212111111212121221211121122221122121122121221212122111122212221121222111111111111111111111", "positions_angstrom": [[3.377, 3.662, 6.167], [4.443, 4.417, 7.151], [7.076, 6.507, 9.384], [2.783, 1.675, 14.025], [4.428, 6.347, 12.597], [1.495, 7.933, 12.77], [4.053, 10.207, 8.616], [3.452, 9.07, 7.613], [10.32, 10.194, 5.981], [0.429, 7.787, 7.264], [9.6, 4.135, 7.479], [5.476, 0.605, 12.912], [4.84, 0.468, 9.862], [0.727, 4.237, 5.524], [3.93, 6.657, 14.118], [4.323, 1.153, 14.007], [0.408, 7.598, 11.606], [1.226, 7.245, 8.613], [0.24, 4.218, 8.597], [2.335, 6.283, 14.487], [5.361, 7.169, 7.096], [0.87, 9.965, 8.436], [9.397, 2.346, 5.49], [8.232, 8.341, 11.5], [0.804, 1.192, 10.282], [4.699, 8.564, 6.709], [8.372, 1.918, 10.879], [9.644, 3.925, 5.892], [10.428, 0.563, 9.111], [1.787, 0.932, 15.121], [9.03, 10.378, 9.512], [4.219, 6.012, 7.028], [7.773, 5.666, 8.123], [6.551, 6.678, 6.104], [1.412, 2.193, 11.393], [4.039, 1.834, 9.896], [9.977, 3.812, 9.948], [0.819, 9.331, 6.936], [4.596, 4.029, 11.308], [2.749, 7.837, 8.451], [1.814, 3.294, 6.37], [8.115, 7.538, 10.07], [2.296, 1.435, 12.499], [2.647, 3.204, 14.526], [4.546, 5.589, 15.205], [1.142, 7.448, 14.295], [6.019, 4.172, 6.759], [0.948, 5.666, 8.709], [7.796, 0.482, 10.354], [6.425, 0.663, 9.497], [9.992, 1.498, 7.858], [9.768, 8.736, 11.788], [1.41, 1.772, 5.96], [3.746, 3.377, 10.112], [2.364, 9.515, 6.485], [7.235, 5.285, 6.614], [6.55, 1.836, 12.899], [2.204, 3.405, 10.654], [0.904, 7.76, 10.103], [9.341, 3.169, 11.283], [5.474, 5.24, 11.93], [4.112, 3.984, 8.676], [5.928, 7.349, 8.623], [10.37, 1.303, 6.276], [6.358, 5.723, 10.627], [0.117, 2.726, 12.197], [1.483, 3.366, 7.968], [7.48, 9.784, 11.415], [4.849, 0.094, 11.479], [6.306, 4.746, 13.21], [6.182, 9.85, 13.638], [8.346, 4.826, 5.497], [4.784, 1.328, 19.832], [3.318, 5.274, 21.692], [10.317, 0.022, 21.689], [2.712, 5.921, 17.634], [6.816, 7.801, 21.502], [0.94, 4.292, 16.337], [5.44, 10.339, 16.216], [3.247, 7.268, 19.126], [5.065, 6.379, 19.744], [1.796, 1.257, 19.903], [6.917, 7.579, 18.067], [10.318, 3.8, 23.078], [1.815, 8.923, 19.865], [8.566, 2.506, 23.449], [1.551, 3.744, 19.112], [1.567, 1.136, 21.972], [3.934, 3.237, 17.209], [5.066, 7.758, 23.458], [3.318, 3.798, 23.075], [8.813, 9.275, 19.526], [5.069, 1.135, 21.972], [1.369, 6.483, 19.75], [4.763, 8.966, 19.681], [8.687, 1.502, 19.774], [3.316, 2.547, 21.489], [8.842, 0.273, 17.931], [2.978, 0.928, 17.79], [1.571, 4.946, 23.509], [3.317, 0.02, 21.686], [8.567, 6.392, 21.989], [1.566, 2.506, 23.443], [7.317, 2.024, 17.418], [8.441, 3.483, 16.566], [8.568, 10.202, 23.506], [10.318, 5.276, 21.697], [6.872, 5.597, 19.01], [10.316, 9.055, 23.085], [6.768, 8.791, 19.608], [10.137, 6.878, 14.459], [5.067, 2.504, 23.444], [10.31, 2.551, 21.491], [2.978, 4.564, 16.049], [5.068, 4.945, 23.508], [10.485, 8.216, 19.378], [10.308, 7.802, 21.503], [8.565, 7.759, 23.464], [3.064, 8.787, 17.737], [6.816, 2.549, 21.49], [6.042, 3.8, 19.146], [8.567, 1.139, 21.975], [6.718, 1.991, 19.379], [5.07, 6.387, 21.986], [6.819, 3.798, 23.077], [10.005, 7.03, 17.716], [9.937, 1.835, 17.167], [9.451, 4.141, 18.331], [0.606, 5.267, 18.094], [3.317, 9.054, 23.081], [6.819, 5.274, 21.694], [1.568, 10.201, 23.503], [3.156, 2.637, 19.055], [5.066, 10.201, 23.504], [1.565, 7.759, 23.456], [8.569, 4.947, 23.51], [1.826, 9.982, 16.653], [3.242, 10.222, 19.402], [6.818, 9.053, 23.084], [9.016, 2.576, 14.769], [1.568, 6.388, 21.986], [6.818, 0.021, 21.689], [3.315, 7.799, 21.501], [8.423, 6.441, 19.942], [7.49, 3.189, 13.763], [6.482, 5.407, 15.238], [0.273, 9.818, 17.894], [8.532, 4.144, 12.272], [10.285, 6.131, 11.936], [8.234, 7.527, 16.705], [7.812, 7.273, 12.67], [6.828, 0.019, 18.688], [5.46, 1.835, 16.277], [6.544, 3.276, 15.369], [1.361, 8.599, 15.375], [8.398, 4.976, 14.754], [8.44, 9.272, 16.589], [0.45, 2.457, 15.48], [10.378, 2.612, 19.422], [6.948, 7.435, 15.404], [5.789, 9.012, 15.165], [4.233, 8.149, 14.616], [8.97, 5.946, 13.26], [7.398, 5.28, 17.096]]}, "structure_after_r2SCAN": {"cell_angstrom": [10.5, 10.5, 29.0], "elements": "O Si Si Si O O O Si O O O Si Si O Si O Si Si Si O Si O O Si O O O Si Si O O O O O Si O O Si O O Si O O O O Si O O Si O O O O Si O Si O O O Si Si O O Si O O O O O O O O O O O O O O O Hf O O O Hf O O O Hf O O Hf O Hf O O O O Hf O O O Hf O O Hf O O Hf Hf Hf O O O Hf O Hf O O O O O Hf Hf Hf Hf O O O Hf Hf O O Hf O O O Hf Hf Hf O Hf O O O Ti Mg O O O Ti O O Mg O O O O Mg Mg O Ti O Ti O", "tags": "00111100000110111001000110100110001110100111110011010100111110001101111012212111111212121221211121122221122121122121221212122111122212221121222111111111111111111111", "positions_angstrom": [[3.377, 3.662, 6.167], [4.443, 4.417, 7.151], [7.078, 6.507, 9.372], [2.684, 1.524, 13.887], [4.461, 6.346, 12.592], [1.47, 7.689, 12.613], [4.053, 10.207, 8.616], [3.452, 9.07, 7.613], [10.32, 10.194, 5.981], [0.429, 7.787, 7.264], [9.6, 4.135, 7.479], [5.368, 0.419, 12.856], [4.838, 0.408, 9.876], [0.727, 4.237, 5.524], [3.951, 6.556, 14.128], [4.225, 0.985, 13.971], [0.294, 7.494, 11.522], [1.226, 7.245, 8.613], [0.24, 4.218, 8.597], [2.33, 6.194, 14.42], [5.361, 7.169, 7.096], [0.87, 9.965, 8.436], [9.397, 2.346, 5.49], [8.192, 8.287, 11.539], [0.786, 1.217, 10.256], [4.699, 8.564, 6.709], [8.432, 1.83, 10.961], [9.644, 3.925, 5.892], [10.428, 0.563, 9.111], [1.602, 0.813, 14.904], [9.041, 10.354, 9.527], [4.219, 6.012, 7.028], [7.773, 5.666, 8.123], [6.551, 6.678, 6.104], [1.441, 2.179, 11.35], [4.112, 1.816, 9.966], [9.987, 3.751, 9.934], [0.819, 9.331, 6.936], [4.568, 4.046, 11.294], [2.749, 7.837, 8.451], [1.814, 3.294, 6.37], [8.092, 7.545, 10.078], [2.314, 1.274, 12.338], [2.588, 3.079, 14.269], [4.447, 5.351, 15.123], [1.088, 7.255, 14.13], [6.019, 4.172, 6.759], [0.948, 5.666, 8.709], [7.811, 0.425, 10.393], [6.43, 0.622, 9.559], [9.992, 1.498, 7.858], [9.73, 8.675, 11.842], [1.41, 1.772, 5.96], [3.766, 3.356, 10.101], [2.364, 9.515, 6.485], [7.235, 5.285, 6.614], [6.351, 1.696, 12.669], [2.22, 3.391, 10.622], [0.792, 7.787, 10.047], [9.388, 3.105, 11.275], [5.464, 5.244, 11.877], [4.112, 3.984, 8.676], [5.928, 7.349, 8.623], [10.37, 1.303, 6.276], [6.357, 5.702, 10.59], [0.18, 2.734, 12.21], [1.483, 3.366, 7.968], [7.472, 9.746, 11.462], [4.751, -0.134, 11.441], [6.321, 4.679, 13.111], [6.145, 9.77, 13.679], [8.346, 4.826, 5.497], [4.358, 0.979, 19.604], [2.869, 4.91, 21.455], [9.868, -0.341, 21.452], [2.391, 5.694, 17.423], [6.368, 7.438, 21.265], [0.731, 4.002, 16.078], [5.175, 10.213, 16.154], [2.826, 7.038, 18.935], [4.566, 6.055, 19.564], [1.352, 0.978, 19.674], [6.342, 7.226, 17.893], [9.869, 3.436, 22.841], [1.377, 8.645, 19.694], [8.117, 2.142, 23.212], [1.289, 3.482, 18.898], [1.119, 0.773, 21.734], [3.66, 2.989, 16.944], [4.618, 7.395, 23.22], [2.869, 3.435, 22.837], [8.345, 8.862, 19.244], [4.62, 0.772, 21.735], [0.954, 6.19, 19.514], [4.28, 8.656, 19.47], [8.295, 1.163, 19.528], [2.867, 2.184, 21.251], [8.425, -0.028, 17.711], [2.548, 0.739, 17.57], [1.122, 4.583, 23.271], [2.869, -0.343, 21.449], [8.119, 6.028, 21.752], [1.118, 2.142, 23.205], [7.0, 1.768, 17.234], [8.221, 3.162, 16.36], [8.119, 9.839, 23.268], [9.87, 4.912, 21.459], [6.34, 5.242, 18.832], [9.868, 8.692, 22.847], [6.279, 8.501, 19.405], [10.151, 6.557, 14.315], [4.619, 2.141, 23.207], [9.861, 2.188, 21.254], [2.762, 4.384, 15.823], [4.619, 4.582, 23.27], [10.092, 7.915, 19.155], [9.86, 7.439, 21.266], [8.116, 7.396, 23.227], [2.558, 8.613, 17.545], [6.367, 2.186, 21.252], [5.43, 3.436, 18.968], [8.118, 0.775, 21.737], [6.305, 1.672, 19.144], [4.621, 6.024, 21.748], [6.37, 3.434, 22.84], [9.627, 6.708, 17.508], [9.622, 1.449, 16.847], [9.245, 3.758, 18.082], [0.325, 4.955, 17.836], [2.869, 8.691, 22.844], [6.371, 4.911, 21.457], [1.12, 9.838, 23.266], [2.904, 2.406, 18.782], [4.618, 9.837, 23.266], [1.116, 7.396, 23.219], [8.121, 4.584, 23.272], [1.393, 9.852, 16.454], [2.776, 9.98, 19.174], [6.369, 8.69, 22.846], [8.794, 2.282, 14.501], [1.119, 6.025, 21.749], [6.37, -0.343, 21.452], [2.866, 7.435, 21.263], [7.939, 5.991, 19.704], [7.35, 2.99, 13.537], [6.352, 5.09, 15.106], [-0.193, 9.493, 17.662], [8.496, 4.046, 12.212], [10.073, 6.059, 11.773], [7.817, 7.178, 16.69], [7.754, 7.206, 12.679], [6.393, -0.272, 18.516], [5.161, 1.68, 15.966], [6.374, 3.028, 15.131], [1.151, 8.502, 15.112], [8.333, 4.716, 14.731], [7.757, 9.02, 16.399], [0.191, 2.237, 15.161], [10.126, 2.252, 19.207], [6.836, 7.021, 15.26], [5.856, 8.933, 15.245], [4.301, 7.989, 14.725], [8.853, 5.785, 13.21], [7.078, 4.913, 17.013]]}, "run_times": ["melt and quench of 2 cells with the learned potential PET-MAD, 64 runs (164 atoms): 3,174 to 5,339 s each on 4 vCPUs (AMD EPYC, Intel Xeon).", "r²SCAN relaxation, 128 runs (164 atoms): 105 to 850 s each on 16 vCPUs (AMD EPYC, Intel Xeon).", "HSE06 single point, 4 runs (164 atoms): 424 to 1,184 s each on 16 vCPUs (AMD EPYC, Intel Xeon)."]}